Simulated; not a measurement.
{"formula": "TiFePd14", "space_group": "P4/mmm", "property": "orbital make-up of the electronic states", "method": {"name": "r²SCAN, with Löwdin's projections of the states", "program": "our DFT code", "known_error": "In our tests on 61 crystals, our DFT code and VASP agreed within 0.05 eV on a centre and 1 point on a share nine times in ten, but another choice of orbitals often changes a share by 10 to 60% of itself, and typically moves a centre by 0.1 eV, or by 0.3 for an early metal's d and 0.7 for a metal's p."}, "notes": ["Our DFT code projects the states on free atoms' orbitals, made orthogonal by Löwdin's method, and our own script averages over energy, so counts and shares are approximate.", "A shell's centre is the mean energy of the middle 80% of its filled states, over all its element's atoms, and its marks are the means around their 10% and 90% points. Its count includes its share of the bonds, so a formally empty shell has one too.", "Energies are from the Fermi level, and states are counted down to −12 eV, or −17 for Ti 3d. A shell may have gaps between its marks, so its centre is a mean and needn't be a level. Weight in a distant band can pull a mark far out, and the centre too.", "Densities of states are of both spins, and are converged to about 5%, except beside narrow peaks and in dips. Those at the Fermi level are averaged over about 0.1 eV, so beside a steep edge they take in its tail.", "The rest of the states lies in shells that aren't named, such as most elements' outer s, or in no orbital, as between the atoms. Most metals' empty p shells aren't projected on, so their neighbours' counts and shares take in part of that weight.", "The remaining notes are on the crystal's structure and ground state.", "r²SCAN puts the magnetic metals Cr, Fe and Co too low in energy beside many of their compounds, so one that has been made can seem unstable, most of all where that element is among its competing phases.", "r²SCAN can give a metal moments that are too large, or that the real one lacks, and can choose the wrong order."], "values": {"filled_shells": {"Ti 3d": {"electrons_per_atom": 2.6, "centre_eV": -2.71, "lower_mark_eV": -4.9, "upper_mark_eV": -0.7}, "Fe 3d": {"electrons_per_atom": 6.3, "centre_eV": -4.06, "lower_mark_eV": -5.4, "upper_mark_eV": -1.3}, "Pd 4d": {"electrons_per_atom": 9.3, "centre_eV": -2.72, "lower_mark_eV": -4.8, "upper_mark_eV": -0.7}}, "states_at_the_fermi_level_per_eV_per_atom": 0.84, "mean_states_per_eV_per_atom_in_ranges_from_the_fermi_level": {"−1.5 to 0 eV": 1.49, "−0.3 to 0 eV": 1.14, "0 to 0.3 eV": 0.74, "0 to 1.5 eV": 0.67}, "shares_at_the_fermi_level_percent": {"Pd 4d": 81, "Fe 3d": 4, "Ti 3d": 3, "the rest": 11}, "states_at_the_fermi_level_per_eV_per_atom_of_its_element": {"Ti 3d": 0.39, "Fe 3d": 0.57, "Pd 4d": 0.78}}, "structure": {"cell": {"a": 5.523, "c": 7.748}, "sites": [["Ti", "1a", 0, 0, 0], ["Fe", "1c", 0.5, 0.5, 0], ["Pd", "1b", 0, 0, 0.5], ["Pd", "1d", 0.5, 0.5, 0.5], ["Pd", "2e", 0, 0.5, 0.5], ["Pd", "2f", 0, 0.5, 0], ["Pd", "8r", 0.2496, 0.2496, 0.2416]], "relaxed_in": "r²SCAN", "starting_structure": "a calculated one from the Alexandria database"}, "ground_state": {"method": "r²SCAN", "program": "our DFT code", "energy_above_hull_meV_per_atom": 26, "magnetic_order": "ferromagnetic"}, "notes_on_the_results": {"notes": ["Within 1.5 eV of the Fermi level the density of states, per eV and atom and averaged over about 0.1 eV, is highest (1.93) at the lower end of that range. Within 1.5 eV of the Fermi level it is lowest (0.47) at +0.50 eV."]}, "run_times": {"this_property": ["Our DFT code, r²SCAN single point with density of states (16 atoms, 245 k-points, 1,296-point k-mesh for the density of states, spin-polarised): 49 s on 16 vCPUs (AMD EPYC)."]}}